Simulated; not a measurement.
{"formula": "Lu2CdS4", "space_group": "Fd-3m", "property": "phonon spectrum", "method": {"name": "harmonic phonons by finite displacements in r²SCAN", "program": "The DFT code for the forces and phonopy 4.13 for the interpolation, with our own scripts for the force constants and sums", "known_error": "In our tests of r²SCAN on insulators without moments, the highest optical frequency at Γ, without any longitudinal shift, was typically 1.3% from the measured one (91 crystals) and the entropy at 298 K 1.2% (62), with nine in ten within about 6 and 4%, but one soft polar mode was 30% too low."}, "notes": ["The force constants are from frozen waves at 3 distinct wavevectors, on a superlattice that is at least 15 Å across.", "The LO–TO splitting is from Born charges and ε∞ found by perturbation theory with r²SCAN.", "The sums over the modes are given whether or not the crystal survives to each temperature, and leave out anharmonicity and thermal expansion.", "An instability between the calculated wavevectors could be missed, as could a weak one to a uniform strain.", "The Debye temperature is that of a Debye spectrum with the same mean frequency, and can lie far from the usual one, which rests on the sound waves.", "The dispersion's lines are in the reciprocal axes of the conventional cell, and run from Γ up to the wave that doubles the primitive cell. A point with * is interpolated, which is least sure for the lowest branches, and can make a real mode imaginary. At ζ = 0 the longitudinal modes have their shift for that direction.", "The remaining notes are on the crystal's structure and ground state.", "The gap in r²SCAN is typically 20 to 30% too narrow, by our tests."], "caution": "The crystal's structure or ground state is in some doubt; see the notes after the results.", "values": {"has_imaginary_modes": false, "highest_frequency_cm-1": 349, "optical_frequencies_at_gamma_cm-1": [51, 51, 51, 71, 71, 71, 84, 84, 95, 95, 95, 149, 149, 149, 161, 192, 192, 192, 208, 208, 208, 208, 208, 208, 216, 216, 246, 246, 254, 254, 254, 282, 282, 282, 301, 301, 301, 332, 349], "frequencies_at_zone_boundary_cm-1": {"L": [37, 37, 48, 54, 54, 72, 72, 76, 78, 78, 90, 102, 113, 113, 115, 134, 134, 153, 194, 194, 201, 208, 208, 215, 219, 219, 223, 223, 237, 237, 257, 260, 260, 262, 286, 286, 293, 293, 316, 319, 338, 340], "X": [47, 47, 52, 52, 72, 72, 76, 76, 78, 78, 101, 101, 108, 108, 126, 126, 134, 134, 198, 198, 210, 210, 217, 217, 217, 217, 229, 229, 233, 233, 260, 260, 267, 267, 286, 286, 288, 288, 324, 324, 332, 332]}, "dispersion_cm-1": {"(ζ, 0, 0)": {"ζ = 0": [0, 0, 0, 51, 51, 51, 71, 71, 72, 84, 84, 95, 95, 95, 149, 149, 152, 161, 192, 192, 208, 208, 208, 208, 208, 208, 216, 216, 242, 246, 246, 254, 254, 254, 282, 282, 301, 301, 301, 327, 332, 349], "ζ = 1/2*": [34, 34, 51, 51, 59, 60, 72, 77, 77, 77, 80, 96, 96, 105, 141, 141, 142, 151, 196, 196, 208, 209, 209, 209, 214, 214, 220, 221, 238, 243, 249, 258, 258, 261, 284, 284, 297, 297, 310, 325, 330, 346], "ζ = 1": [47, 47, 52, 52, 72, 72, 76, 76, 78, 78, 101, 101, 108, 108, 126, 126, 134, 134, 198, 198, 210, 210, 217, 217, 217, 217, 229, 229, 233, 233, 260, 260, 267, 267, 286, 286, 288, 288, 324, 324, 332, 332]}, "(ζ, ζ, 0)": {"ζ = 0": [0, 0, 0, 51, 51, 51, 71, 71, 72, 84, 84, 95, 95, 95, 149, 149, 152, 161, 192, 192, 208, 208, 208, 208, 208, 208, 216, 216, 242, 246, 246, 254, 254, 254, 282, 282, 301, 301, 301, 327, 332, 349], "ζ = 1/2*": [35, 49, 52, 55, 57, 71, 72, 75, 76, 77, 88, 94, 105, 115, 129, 133, 134, 149, 195, 204, 204, 207, 210, 211, 215, 217, 224, 225, 236, 238, 255, 261, 262, 264, 283, 286, 292, 295, 314, 327, 329, 342], "ζ = 1": [47, 47, 52, 52, 72, 72, 76, 76, 78, 78, 101, 101, 108, 108, 126, 126, 134, 134, 198, 198, 210, 210, 217, 217, 217, 217, 229, 229, 233, 233, 260, 260, 267, 267, 286, 286, 288, 288, 324, 324, 332, 332]}, "(ζ, ζ, ζ)": {"ζ = 0": [0, 0, 0, 51, 51, 51, 71, 71, 72, 84, 84, 95, 95, 95, 149, 149, 152, 161, 192, 192, 208, 208, 208, 208, 208, 208, 216, 216, 242, 246, 246, 254, 254, 254, 282, 282, 301, 301, 301, 327, 332, 349], "ζ = 1/4*": [25, 25, 50, 54, 54, 58, 74, 74, 76, 76, 78, 90, 104, 104, 141, 144, 144, 156, 193, 193, 203, 207, 207, 213, 214, 214, 219, 219, 241, 241, 249, 257, 257, 258, 283, 283, 298, 298, 307, 326, 332, 347], "ζ = 1/2": [37, 37, 48, 54, 54, 72, 72, 76, 78, 78, 90, 102, 113, 113, 115, 134, 134, 153, 194, 194, 201, 208, 208, 215, 219, 219, 223, 223, 237, 237, 257, 260, 260, 262, 286, 286, 293, 293, 316, 319, 338, 340]}}, "density_of_states": {"bin_width_cm-1": 20, "percent_of_modes": [0, 2, 9, 13, 4, 6, 6, 3, 0, 3, 16, 8, 5, 5, 9, 2, 6, 1]}, "mean_frequency_cm-1": 182, "mean_frequency_by_element_cm-1": {"Lu": 103, "Cd": 101, "S": 243}, "debye_temperature_of_the_mean_frequency_K": 350, "widest_gap_cm-1": 31, "branch_groups": [{"branches": 18, "range_cm-1": [0, 161], "kinetic_energy_percent": {"Lu": 59, "Cd": 32}}, {"branches": 16, "range_cm-1": [192, 270], "kinetic_energy_percent": {"S": 92}}, {"branches": 8, "range_cm-1": [282, 349], "kinetic_energy_percent": {"S": 95}}], "zero_point_energy_meV_per_atom": 33.9, "vibrational_free_energy_meV_per_atom": {"50 K": 33, "100 K": 29, "200 K": 10, "298 K": -20, "600 K": -153, "1000 K": -389}, "vibrational_entropy_J_per_K_mol_atoms": {"50 K": 4.4, "100 K": 11.9, "200 K": 24.5, "298 K": 33.4, "600 K": 50.1, "1000 K": 62.7}, "isochoric_heat_capacity_J_per_K_mol_atoms": {"50 K": 7.3, "100 K": 14.6, "200 K": 21.1, "298 K": 23.1, "600 K": 24.5, "1000 K": 24.8}, "isochoric_specific_heat_at_298_K_J_per_g_K": 0.274, "mean_on_site_force_constant_N_per_m": {"Lu": 144, "Cd": 84, "S": 119}, "rms_displacement_along_one_axis_at_298_K_Å": {"Lu": 0.095, "Cd": 0.106, "S": 0.095}, "rms_displacement_along_one_axis_at_0_K_Å": {"Lu": 0.035, "Cd": 0.042, "S": 0.051}}, "structure": {"origin_choice": 2, "cell": {"a": 11.061}, "sites": [["Lu", "16c", 0, 0, 0], ["Cd", "8b", 0.375, 0.375, 0.375], ["S", "32e", 0.2418, 0.2418, 0.2418]], "relaxed_in": "r²SCAN", "starting_structure": "a measured one from the Crystallography Open Database"}, "ground_state": {"method": "r²SCAN", "program": "dft", "energy_above_hull_meV_per_atom": 0, "magnetic_order": "none"}, "notes_on_the_results": {"notes": ["The optical frequencies at Γ are without the shift of the longitudinal modes, which takes none above the highest.", "The zone's boundary is listed only where a wave doubles the cell. The softest mode there has 69% of its kinetic energy on Lu, 19% on S and 12% on Cd, and moves the atoms mostly across the wavevector.", "The remaining notes are on the crystal's structure and ground state.", "Learned potentials relaxed some other structures of this formula and put them higher, and DFT didn't calculate them, so one may still be lower."]}, "run_times": {"this_property": ["r²SCAN single point, 5 runs (14 atoms, 4×4×4 k-mesh): 9 to 48 s each on 4 vCPUs (AMD EPYC), summing to 2.9 min.", "r²SCAN single point, 10 runs (28 atoms, 32 k-points): 28 to 35 s each on 16 vCPUs (AMD EPYC), summing to 5.1 min.", "r²SCAN DFPT permittivity and Born charges with their ground state (14 atoms, 4×4×4 k-mesh, further k-points of its own for the field's response): 25 s on 16 vCPUs (AMD EPYC).", "phonopy, phonon spectrum and thermal properties from given force constants (14 atoms): 3 s on 4 vCPUs (AMD EPYC).", "phonopy, phonon density of states from given force constants (14 atoms): 2 s on 4 vCPUs (AMD EPYC).", "phonopy, phonon dispersion from given force constants (14 atoms): 2 s on 4 vCPUs (AMD EPYC).", "Together these used 1.7 vCPU-hours."]}}